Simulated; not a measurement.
{"formula": "Mg2Ni2H5", "space_group": "P4/mmm", "property": "Bader charges", "method": {"name": "r²SCAN, with Bader's analysis of the density", "program": "our DFT code", "known_error": "In our tests on over 100 crystals, our DFT code's and VASP's mean charges of an element differed by 0.01 e in the median, and by about 0.3 e at most, in perchlorates, where our DFT code's match a calculation with all the electrons."}, "notes": ["Sites are numbered by element in the order of the structure's list, and are given only where an element's atoms differ by 0.05 e or more.", "A Bader charge is not an oxidation state: in a salt it's usually smaller, and in an alloy it also counts how the atoms share the space.", "Our own script averages the atoms' charges, and gives any maximum of the density on a bond between two like atoms of a non-metal or metalloid to those atoms.", "Electrons between the atoms, as in an electride, count as an atom's unless the density has a maximum there."], "values": {"mean_charges_e": {"Mg": 1.68, "Ni": -0.28, "H": -0.56}, "charges_of_unlike_sites_e": {"H1": -0.61, "H2": -0.55}, "mean_basin_volumes_Å3": {"Mg": 5.6, "Ni": 14.5, "H": 6.1}}, "structure": {"cell": {"a": 3.217, "c": 6.831}, "sites": [["Mg", "1a", 0, 0, 0], ["Mg", "1b", 0, 0, 0.5], ["Ni", "2h", 0.5, 0.5, 0.2396], ["H", "1c", 0.5, 0.5, 0], ["H", "4i", 0, 0.5, 0.2844]], "relaxed_in": "r²SCAN", "starting_structure": "a calculated one from the Alexandria database"}, "ground_state": {"method": "r²SCAN", "program": "our DFT code", "energy_above_hull_meV_per_atom": 38, "magnetic_order": "none"}, "run_times": {"this_property": ["Our DFT code, r²SCAN single point with Bader charges (9 atoms, 1,210 k-points): 18 s on 4 vCPUs (Intel Xeon)."]}}